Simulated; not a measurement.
{"formula": "Bi2Te3", "space_group": "R-3m", "property": "Seebeck coefficient against doping and temperature", "of": {"carriers": "holes"}, "method": {"name": "Boltzmann equation at a constant relaxation time, on r²SCAN's bands with spin–orbit coupling and without rVV10", "program": "The DFT code and BoltzTraP2 26.3.1", "known_error": "In our tests on six undoped semimetals at 300 K, it had the wrong sign in four, and missed the measured coefficients by 9 to 177 μV/K. In our tests on 18 doped crystals with gaps under 1 eV in r²SCAN, it missed 76 measured coefficients by 24 μV/K in the median, and nine in ten by under 100. Our checks add no k-points between the lines that a note describes, so a value can occasionally be off by several times what they show, above all where many bands cross near an edge, as in a supercell."}, "notes": ["Each mass is that of one parabolic band with as many holes and the same conductivity or Seebeck coefficient. Those are of the holes alone, and count the undoped crystal's own among them.", "The values without an axis are for grains of all orientations side by side.", "While one sign of carrier conducts, the coefficient depends on how the relaxation time changes with energy, and not on its length. The second set of values has scattering in proportion to the density of states, which in doped crystals missed measurements by more, nearly always falling short, and sometimes had the wrong sign.", "Doping only moves the Fermi level in the static crystal's bands, which is crude at 10²¹ per cm³. Phonon drag and polarons are left out, and whether the crystal can be so doped or so heated isn't calculated.", "The remaining notes are on the crystal's structure and ground state.", "The ground state's two gaps alone don't show whether spin–orbit coupling has inverted the bands.", "Without spin–orbit coupling, the gap in r²SCAN+rVV10 of a compound of Pb, Bi or Po can be far wider than the real one, as it is in PbTe and Bi₂Te₃.", "With spin–orbit coupling a gap in r²SCAN+rVV10 is usually too narrow, unless the bands are inverted, so it needn't be nearer the real one than the gap without."], "caution": "Some of these results are doubtful; see the notes after them.", "structure": {"cell": {"a": 4.393, "c": 31.47}, "sites": [["Bi", "6c", 0, 0, 0.3982], ["Te", "3a", 0, 0, 0], ["Te", "6c", 0, 0, 0.2141]], "relaxed_in": "r²SCAN+rVV10", "starting_structure": "a measured one from the Crystallography Open Database"}, "values": {"net_doping_per_cm3": [1e+18, 1e+19, 1e+20, 1e+21], "seebeck_coefficient_microvolt_per_K": {"300 K": [90, 227, 112, 40], "600 K": [20, 70, 170, 87], "900 K": [15, 33, 151, 133]}, "seebeck_coefficient_with_scattering_by_density_of_states_microvolt_per_K": {"300 K": [-16, 116, 50, -12], "600 K": [-88, -64, 60, 3], "900 K": [-90, -86, -26, 21]}, "seebeck_coefficient_by_axis_microvolt_per_K": {"a": {"300 K": [64, 221, 110, 37], "600 K": [-3, 47, 164, 81], "900 K": [-6, 10, 132, 125]}, "c": {"300 K": [276, 255, 117, 53], "600 K": [210, 233, 198, 107], "900 K": [179, 194, 241, 160]}}, "conductivity_over_relaxation_time_1e18_per_ohm_m_s": {"300 K": [0.7, 1.6, 11, 53], "600 K": [3.7, 3.7, 9.2, 52], "900 K": [7.8, 7.7, 10, 50]}, "conductivity_over_relaxation_time_by_axis_1e18_per_ohm_m_s": {"a": {"300 K": [0.92, 1.9, 13, 61], "600 K": [4.9, 4.9, 11, 60], "900 K": [10, 10, 12, 57]}, "c": {"300 K": [0.26, 0.8, 5.9, 35], "600 K": [1.2, 1.4, 5.1, 35], "900 K": [2.7, 2.9, 5.3, 36]}}, "undoped_seebeck_coefficient_microvolt_per_K": {"300 K": 36, "600 K": 14, "900 K": 13}, "undoped_seebeck_coefficient_with_scattering_by_density_of_states_microvolt_per_K": {"300 K": -52, "600 K": -90, "900 K": -90}, "undoped_seebeck_coefficient_by_axis_microvolt_per_K": {"a": {"300 K": 8, "600 K": -9, "900 K": -8}, "c": {"300 K": 257, "600 K": 206, "900 K": 177}}, "undoped_conductivity_over_relaxation_time_1e18_per_ohm_m_s": {"300 K": 0.68, "600 K": 3.7, "900 K": 7.8}, "undoped_conductivity_over_relaxation_time_by_axis_1e18_per_ohm_m_s": {"a": {"300 K": 0.91, "600 K": 4.9, "900 K": 10}, "c": {"300 K": 0.23, "600 K": 1.2, "900 K": 2.7}}, "undoped_carriers_of_each_sign_per_cm3": {"300 K": 2.4e+18, "600 K": 1.7e+19, "900 K": 4.4e+19}, "fermi_level_below_the_valence_band_top_eV": {"300 K": [-0.04, 0.0, 0.08, 0.28], "600 K": [-0.06, -0.05, 0.04, 0.26], "900 K": [-0.09, -0.08, -0.01, 0.23]}, "conductivity_mass_in_electron_masses": {"300 K": [0.19, 0.2, 0.26, 0.54], "600 K": [0.29, 0.29, 0.32, 0.54], "900 K": [0.38, 0.38, 0.4, 0.56]}, "seebeck_mass_in_electron_masses": {"300 K": [0.73, 0.76, 0.89, 1.3], "600 K": [0.91, 0.92, 0.96, 1.5], "900 K": [1.1, 1.1, 1.2, 1.7]}, "highest_power_factor_over_relaxation_time_1e10_W_per_m_K2_s": {"300 K": 14, "600 K": 39, "900 K": 89}, "doping_at_that_power_factor_per_cm3": {"300 K": 6e+19, "600 K": 1e+21, "900 K": 1e+21}, "seebeck_coefficient_at_that_power_factor_microvolt_per_K": {"300 K": 137, "600 K": 87, "900 K": 133}, "with_a_coefficient_of_at_least_100_microvolt_per_K": {"highest_power_factor_over_relaxation_time_1e10_W_per_m_K2_s": {"600 K": 32}, "doping_at_that_power_factor_per_cm3": {"600 K": 5e+20}, "seebeck_coefficient_at_that_power_factor_microvolt_per_K": {"600 K": 101}}, "gap_of_these_bands_eV": 0.07}, "ground_state": {"method": "r²SCAN+rVV10", "program": "dft", "energy_above_hull_meV_per_atom": 0, "magnetic_order": "none"}, "notes_on_the_results": {"notes": ["The undoped crystal's own electrons and holes change the coefficient by 10 μV/K or more up to 10¹⁹ per cm³ at 300 K, up to 10²⁰ at 600 K and up to 10²⁰ at 900 K, and the second set's often at heavier doping and lower temperature too. Those values hang on the gap, and on giving electrons and holes the same relaxation time. r²SCAN usually makes a gap too narrow. HSE06 gives these bands a gap of 0.09 eV.", "The bands have a gap of 0.07 eV, against a gap of 0.72 eV without spin–orbit coupling. A narrow gap or an overlap can change much with the method, and these results with it.", "Within 0.3 eV of their top, the valence bands have maxima at a point near k = (0, 0.07, 1.18) (6 valleys). Here k is in the reciprocal axes of the conventional cell. Valleys with a barrier of under 15 meV between them count as one. Where two bands cross, the interpolation can make the crossing look like a valley.", "The sums count the calculated bands' states within 1.2 eV of the band edges, with BoltzTraP2's limit on the Fermi function's argument (fd._FD_XMAX) set to 60. For the second set, our script finds the mean squared velocity at each energy in bins of 0.005 meV, on up to eight randomly shifted k-meshes.", "BoltzTraP2 interpolated the bands from 2,322 k-points that symmetry leaves distinct, and misses further points near the edges by about 1 meV. The crystal's lattice planes lie up to 10.5 Å apart, so each k-point near a band edge was put on a line of 16 across the zone, at right angles to those planes. As a check, the sums were repeated with lines of half as many, and with a Fourier series that is smoother from one line to the next, and on a coarser mesh of the interpolated bands, each time with other random shifts. That changes the given tables of Seebeck coefficients and conductivities by 2% or less, with a coefficient's size taken as at least 86 μV/K and at most 500.", "The undoped values hang on the gap, and the coefficient above all on the assumption that electrons and holes have the same relaxation time. At 300, 600 and 900 K the two sets disagree even in its sign, so the bands alone don't settle it.", "The highest power factor is sought among the dopings of 10¹⁷ to 10²¹ per cm³ that give the coefficient the carriers' own sign, and leave the Fermi level within 0.5 eV of the gap. At 600 and 900 K it is still rising at one of those limits. At 600 K its coefficient is under 100 μV/K in size, so the carriers' own conduction of heat would leave a poor thermoelectric.", "The remaining notes are on the crystal's structure and ground state.", "Learned potentials relaxed some other structures of this formula and put them higher, and DFT didn't calculate them, so one may still be lower."]}, "run_times": {"this_property": ["r²SCAN single point, 2 runs (5 atoms): 3 s (64 k-points) and 7 s (338 k-points) on 4 vCPUs (Intel Xeon).", "r²SCAN single point with band energies, 2 runs (5 atoms, 144 k-points): 5 s (bands at 23 k-points) and 9 s (bands at 94 k-points) on 4 vCPUs (Intel Xeon).", "r²SCAN+SOC single point with band energies, 4 runs (5 atoms, 121 k-points): from 34 s (bands at 107 k-points) to 79 s (bands at 195 k-points) on 16 vCPUs, summing to 3.5 min.", "r²SCAN+SOC single point with band energies, 8 runs (5 atoms, 121 k-points): from 4.5 min (bands at 231 k-points) to 6.6 min (bands at 232 k-points) on 4 vCPUs (Intel Xeon), summing to 46 min.", "BoltzTraP2, band interpolation and Boltzmann transport, 2 runs (5 atoms, 6 bands, 2,322 irreducible k-points): 1.9 to 2.4 min each on 16 vCPUs (AMD EPYC).", "BoltzTraP2, band interpolation and Boltzmann transport, 2 runs (5 atoms, 6 bands): 1.7 min (1,462 irreducible k-points) and 1.7 min (2,322 irreducible k-points) on 4 vCPUs (AMD EPYC).", "BoltzTraP2, band interpolation and search for valleys (5 atoms, 6 bands, 477 irreducible k-points): 17 s on 4 vCPUs (AMD EPYC).", "Together these used 5.4 vCPU-hours."]}}